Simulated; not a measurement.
{"formula": "AgGaSnSe4", "space_group": "I-4", "property": "Raman spectrum", "method": {"name": "harmonic modes at Γ, from force constants by displacements in r²SCAN+rVV10, and Born charges and Raman tensors by perturbation theory in r²SCAN, with Placzek's formula for a powder's areas at 532 nm and 300 K, off resonance", "program": "The DFT code, with our own scripts for the modes, their symmetries and their areas", "known_error": "In our tests on 40 insulators, half of 110 measured Raman lines were met within 1.4%, and nine in ten within 7%; the line of largest area was the one that is measured strongest in 8 of 10 crystals (whose spectra we took from memory), and no efficiency was set against a measured one."}, "notes": ["Strongest means of largest area. Widths aren't calculated, and a narrow line may stand taller.", "Only a few kinds of bond are examined in naming a mode's motion, so it may also stretch others.", "Stability away from Γ wasn't calculated.", "The values leave out spin–orbit coupling.", "The remaining notes are on the crystal's structure and ground state.", "r²SCAN+rVV10 puts Cu's and Ag's filled d levels too high, so such a compound's gap is typically 0.6 to 1.1 eV too narrow, and can close."], "caution": "Some of these results are doubtful; see the notes after them.", "structure": {"cell": {"a": 5.878, "c": 10.817}, "sites": [["Ag", "2a", 0, 0, 0], ["Ga", "2c", 0, 0.5, 0.25], ["Sn", "2b", 0, 0, 0.5], ["Se", "8g", 0.2379, 0.2498, 0.6432]], "relaxed_in": "r²SCAN+rVV10", "starting_structure": "a calculated one from the Materials Project"}, "values": {"lines_allowed_by_symmetry": 13, "strongest_line_cm-1": 172, "strongest_line_percent_of_area": 39, "strongest_line_efficiency_1e-9_per_cm_per_sr": 8700, "total_efficiency_1e-9_per_cm_per_sr": 23000, "lines": [{"frequency_cm-1": 46, "symmetry": "E", "area_percent_of_strongest": null, "kinetic_energy_and_motion": "Ag 47%, Se 44%"}, {"frequency_cm-1": 63, "symmetry": "B", "area_percent_of_strongest": "<1", "kinetic_energy_and_motion": "Ag 54%, Sn 22%, Se 21%"}, {"frequency_cm-1": 87, "symmetry": "E", "area_percent_of_strongest": 49, "kinetic_energy_and_motion": "Se 44%, Sn 36%, Ga 15%"}, {"frequency_cm-1": 115, "symmetry": "B", "area_percent_of_strongest": 2, "kinetic_energy_and_motion": "Se 62%, Ga 34%"}, {"frequency_cm-1": 128, "symmetry": "A", "area_percent_of_strongest": 20, "kinetic_energy_and_motion": "Se 100%"}, {"frequency_cm-1": 144, "symmetry": "E", "area_percent_of_strongest": 10, "kinetic_energy_and_motion": "Se 63%, Ag 31%"}, {"frequency_cm-1": 153, "symmetry": "B", "area_percent_of_strongest": 16, "kinetic_energy_and_motion": "Se 55%, Ag 25%, Sn 16%"}, {"frequency_cm-1": 172, "symmetry": "A", "area_percent_of_strongest": 100, "kinetic_energy_and_motion": "Se 100%"}, {"frequency_cm-1": 201, "symmetry": "A", "area_percent_of_strongest": 45, "kinetic_energy_and_motion": "Se 100%"}, {"frequency_cm-1": 207, "symmetry": "B", "area_percent_of_strongest": "<1", "kinetic_energy_and_motion": "Se 54%, Ga 46%; stretches Ga–Se"}, {"frequency_cm-1": 227, "symmetry": "E", "area_percent_of_strongest": 7, "kinetic_energy_and_motion": "Se 59%, Sn 39%; stretches Sn–Se"}, {"frequency_cm-1": 242, "symmetry": "B", "area_percent_of_strongest": 3, "kinetic_energy_and_motion": "Se 57%, Sn 41%; stretches Sn–Se"}, {"frequency_cm-1": 248, "symmetry": "E", "area_percent_of_strongest": 5, "kinetic_energy_and_motion": "Ga 58%, Se 39%; stretches Ga–Se"}], "optical_modes_by_where_symmetry_allows_them": {"Raman": "3A", "Raman and infrared": "5B + 5E"}, "mean_electronic_permittivity": 7.66}, "ground_state": {"method": "r²SCAN+rVV10", "program": "dft", "energy_above_hull_meV_per_atom": 11, "magnetic_order": "none"}, "notes_on_the_results": {"notes": ["Its lines under 50 cm⁻¹ aren't counted among the strongest, in the shares or in the efficiencies. They lie close to the laser's own line, and their areas go nearly as the inverse square of an unsure frequency. As calculated, and in percent of the strongest line above 50 cm⁻¹, the area is 51 at 46 cm⁻¹.", "In the vibration at 172 cm⁻¹, with the largest move of an atom taken as 0.1 Å, the first-order changes of length include +0.06 Å for Ga–Se (2.42 Å long), +0.05 Å for Sn–Se (2.55 Å long) and −0.08 Å for Ag–Se (2.63 Å long).", "With a least direct gap of only 1.31 eV in r²SCAN+rVV10, the Raman strengths are rough, and in our test a gap of 1.2 eV gave ZnO the wrong strongest line. They grow fast as a gap narrows, so any error in the gap shows in them, and a laser of 2.33 eV that is near the real gap, or above it, gives other strengths, by resonance.", "Polar modes are given at their transverse frequencies, with only the Raman area that is scattered within about 15 cm⁻¹ of those. Their longitudinal and oblique waves scatter at other frequencies, up to 261 cm⁻¹, and are left out of the lines, the total and the shares."]}, "run_times": {"this_property": ["r²SCAN+rVV10 finite-difference Γ-point phonons with their ground state (7 atoms, 128 k-points): 51 s on 16 vCPUs (AMD EPYC).", "r²SCAN DFPT permittivity and Born charges with their ground state (7 atoms, 128 k-points, 432-point k-mesh for the density and further k-points of its own for the field's response): 45 s on 16 vCPUs (AMD EPYC).", "r²SCAN DFPT Raman tensors and χ⁽²⁾ with their ground state (7 atoms, 4×4×4 k-mesh, 9×9×9 k-mesh for the density and further k-points of its own for the field's response): 4.0 min on 16 vCPUs (AMD EPYC).", "Together these used 90 vCPU-minutes."]}}